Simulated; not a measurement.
{"material": "HfO2 with Gd on 6.25% of the cation sites and compensating vacancies on 1.56% of the O sites, stress-free", "series": ["Fluorite oxides with 2 Gd on cation sites and 1 anion vacancy, in a cell of 32 formula units, stress-free: the host changes", "HfO2 with 2 X on cation sites and 1 anion vacancy, in a cell of 32 formula units, stress-free: the element X changes", "HfO2 with 2n Gd on cation sites and n anion vacancies, in a cell of 32 formula units, stress-free: the number n changes"], "method": "Plane-wave PAW DFT in our DFT code, with static nuclei, in a neutral periodic cell of 32 formula units, Hf30Gd2O63. Structures were searched with the learned potential PET-MAD, which also proposed the steps, and relaxed on r²SCAN+rVV10's forces at the k-point (¼, ¼, ¼). Values in r²SCAN, PBEsol and LDA are each relaxed again in that functional, on its own lattice, and HSE06's are single points on the r²SCAN+rVV10 structures. Energies, gaps and charges are taken on four k-points that include Γ, after a search for lower electronic states, which also tries spin in the main method, and in the others if the gap is narrow. A gap is between the last filled and the first empty level there, a defect's included. The smooth cutoff is centred at 570 eV, or 510 eV in HSE06. The cell's edges are free and its angles held. The polar phase's long axis is a, its polar and spacer layers alternate along b, and its polar axis is c. Space groups are those of the pure oxides. The starting state was tested for a plateau by relaxing its atoms further, towards 0.001 eV/Å, and then its cell if they moved, and any fall of over 0.5 meV per formula unit was kept. The reversed states and any minimum on a route weren't tested so. The cations are in one fixed quasi-random arrangement. The 4f shell of Gd is held in the core. Coordinations are Hoppe's effective ones, with their weighted bond lengths. The dopants' and vacancies' sites aren't searched again in the reversed state, so it can differ in energy. Uniform reversal is a climbing elastic band on which the rows of anions along c are held in step, as is the ions' net shift along a and b. The atoms are otherwise free. A barrier is its top over the starting state. That top wasn't tested for a second unstable direction, so a lower way may lie beside it. The polarisation is half the charge that a reversal moves along c, by Berry phases. Those phases, and the images' and the reversed state's energies, are at (¼, ¼, ¼). The steepest slope is the field along c at which the band's own path would run downhill throughout. Nothing is relaxed in a field, so it only estimates the intrinsic coercive field. Real films switch by nuclei and moving walls, at lower fields. The free path holds no atoms, and its barrier depends on the cell's size. It was searched with PET-MAD, on which its way between the saddles rests. The other methods have only the saddle that is highest in the main one.", "known_errors": ["The checks against measurements give mean differences, for r²SCAN+rVV10 unless another method is named. Our marks were set beforehand. A value's is in brackets, and changes between compositions or stresses have to be within 50% of their size, with 80% going the right way.", "The polarisation by the tetragonal route, against spontaneous ones inferred from Y-doped HfO2 films: 12% off on 3 values (mark 20%). This met our marks.", "That polarisation, against √3 times the remanent one of (111) HfO2 films with Ce, Y or Zr: 2.1 times as large on 5 values (mark 20%); the changes are 46% off; 2 of 2 go the right way. This missed our marks. A remanent value counts only the part of a film that is polar and switches.", "The steepest slope of a uniform reversal's energy against its polarisation, on the route where it's least, against the coercive fields along c of (111) HfO2 films with Ce, Y or Zr: 7.7 times as large on 5 values (mark 50%). This missed our marks. Films switch by nuclei and moving walls.", "Barriers have no measured values. Other dopants weren't checked, nor the effects of vacancies or strain.", "VASP's r²SCAN+rVV10 differs by 4% on 22 barriers (of 74 meV per formula unit on average).", "In undoped crystals, on 24 barriers (of 106 meV per formula unit on average), the differences from the RPA are 5% for r²SCAN+rVV10, 7% for r²SCAN, 5% for PBEsol, 9% for LDA and 12% for HSE06.", "The free path is searched twice, the second time harder, and the lower sound one is kept. ", "Our DFT code warns that the Berry phases' mesh is coarse, but 2×2×4 k-points changed 15 polarisations by 0.3% at most.", "Another quasi-random arrangement of the dopants changed 48 uniform barriers by 11% on average, and 37 meV per formula unit at most."], "starting_state": {"r²SCAN+rVV10": {"a_b_c_A": [5.251, 5.036, 5.076], "volume_per_cation_site_A3": 33.56, "by_element": {"Gd": {"coordination": 6.4, "bond_A": 2.29, "bader_charge_e": 2.2}, "Hf": {"coordination": 6.7, "bond_A": 2.129, "bader_charge_e": 2.73}, "O": {"coordination": 3.4, "bond_A": 2.134, "bader_charge_e": -1.37}}, "mean_anion_shifts_from_fluorite_A": {"tetragonal_along_a": 0.345, "polar_along_c": 0.274, "antipolar_along_c": 0.274}}, "gap_eV": {"r²SCAN+rVV10": 3.81, "HSE06": 4.91}}, "uniform_reversal": {"by the tetragonal structure": {"motion": "The threefold oxygens go back through their fluorite sites, and the same layers end polar.", "barrier_meV_per_formula_unit": {"r²SCAN+rVV10": 69.9, "r²SCAN": 68.7, "PBEsol": 64.3, "LDA": 62.2, "HSE06": 63.9}, "polarisation_uC_per_cm2": {"r²SCAN+rVV10": 49.1, "r²SCAN": 47.3, "PBEsol": 49.4, "LDA": 51.6}, "steepest_slope_as_a_field_there_and_back_MV_per_cm": {"r²SCAN+rVV10": [16.2, 12.0], "r²SCAN": [15.4, 11.5], "PBEsol": [15.6, 11.4], "LDA": [15.2, 11.4]}, "reversed_state's_energy_meV_per_formula_unit": {"r²SCAN+rVV10": 23.9, "r²SCAN": 23.2, "PBEsol": 20.8, "LDA": 21.3}, "r²SCAN+rVV10": {"tetragonal_minimum": "a distorted one, in which only 27% of the Hf and Zr that could have eight bonds keep them", "anions'_mean_travel_against_the_cations_A": 0.537, "effective_charge_of_an_anion_over_that_travel_e": -1.94, "images": {"charge_switched_uC_per_cm2": [0.0, 6.4, 13.0, 20.4, 28.3, 36.3, 41.5, 48.5, 59.1, 68.6, 81.1, 90.6, 98.2], "energy_meV_per_formula_unit": [0.0, 9.9, 31.9, 51.4, 58.5, 52.6, 47.0, 53.0, 64.5, 69.8, 56.9, 33.8, 23.9], "largest_force_left_eV_per_A": 0.07}}, "top": {"r²SCAN+rVV10": {"a_b_c_A": [5.211, 5.079, 5.082], "volume_per_cation_site_A3": 33.62, "by_element": {"Gd": {"coordination": 6.9, "bond_A": 2.301, "bader_charge_e": 2.2}, "Hf": {"coordination": 6.3, "bond_A": 2.124, "bader_charge_e": 2.73}, "O": {"coordination": 3.2, "bond_A": 2.132, "bader_charge_e": -1.37}}, "mean_anion_shifts_from_fluorite_A": {"tetragonal_along_a": 0.282, "polar_along_c": -0.095, "antipolar_along_c": -0.079}}, "gap_eV": {"r²SCAN+rVV10": 4.3, "HSE06": 5.41}}}, "with the layers changing roles": {"motion": "The spacer layers turn polar as the polar ones turn into spacers. Halfway is the Pbcn structure, or the tetragonal one where the antipolar shift vanishes.", "barrier_meV_per_formula_unit": {"r²SCAN+rVV10": 93.5, "r²SCAN": 66.8, "PBEsol": 89.9, "HSE06": 55.1}, "HSE06_along_the_band": {"about": "The r²SCAN+rVV10 top is image 8, where the start is 0. HSE06 was run on each inner image whose r²SCAN+rVV10 energy over the start is positive and exceeds 80% of HSE06's at that top, and its highest counts as its top. Its own path wasn't relaxed.", "energy_by_image_meV_per_formula_unit": {"2": 31.1, "3": 45.5, "4": 39.1, "5": 32.7, "6": 31.6, "7": 40.1, "8": 51.2, "9": 55.1, "10": 42.0}}, "another_way": "In r²SCAN+rVV10 this band keeps an antipolar shift halfway, as the Pbcn structure does. A second band to the same state, begun by the tetragonal structure, has a barrier of 66.6 meV per formula unit. So this route's other values aren't for the lowest way to that state. It's also under the other routes' barriers to reversal.", "polarisation_uC_per_cm2": {"r²SCAN+rVV10": 49.4, "r²SCAN": 46.7, "PBEsol": 48.9, "LDA": 51.2}, "steepest_slope_as_a_field_there_and_back_MV_per_cm": {"r²SCAN+rVV10": [16.7, 13.8], "r²SCAN": [13.3], "PBEsol": [16.1, 13.2]}, "reversed_state's_energy_meV_per_formula_unit": {"r²SCAN+rVV10": 18.8, "r²SCAN": 17.9, "PBEsol": 18.3, "LDA": 19.8}, "no_field": "In LDA the band takes another way, or is too irregular for one.", "antipolar_shift_near_halfway_A": {"r²SCAN+rVV10": 0.33, "r²SCAN": 0.37, "PBEsol": 0.33, "LDA": 0.01}, "r²SCAN+rVV10": {"anions'_mean_travel_against_the_cations_A": 0.541, "effective_charge_of_an_anion_over_that_travel_e": -1.94, "images": {"charge_switched_uC_per_cm2": [0.0, 9.5, 20.1, 30.6, 40.6, 44.5, 48.1, 51.9, 57.7, 66.8, 77.3, 88.8, 98.7], "energy_meV_per_formula_unit": [0.0, 14.9, 51.0, 79.1, 87.4, 87.0, 87.3, 90.6, 93.6, 86.1, 61.3, 30.1, 18.8], "largest_force_left_eV_per_A": 0.05}}, "top": {"r²SCAN+rVV10": {"a_b_c_A": [5.51, 5.024, 5.142], "volume_per_cation_site_A3": 35.58, "by_element": {"Gd": {"coordination": 6.0, "bond_A": 2.288, "bader_charge_e": 2.21}, "Hf": {"coordination": 5.7, "bond_A": 2.083, "bader_charge_e": 2.73}, "O": {"coordination": 2.9, "bond_A": 2.091, "bader_charge_e": -1.37}}, "mean_anion_shifts_from_fluorite_A": {"tetragonal_along_a": 0.465, "polar_along_c": -0.047, "antipolar_along_c": 0.307}}, "gap_eV": {"r²SCAN+rVV10": 3.96, "HSE06": 5.09}}}, "across the cation planes": {"motion": "The threefold oxygens go on through a plane of cations, by the Pbcm structure. That moves charge the opposite way to the other two routes.", "barrier_meV_per_formula_unit": {"r²SCAN+rVV10": 159.9, "r²SCAN": 171.5, "PBEsol": 160.5, "LDA": 158.1, "HSE06": 187.8}, "polarisation_uC_per_cm2": {"r²SCAN+rVV10": 66.9, "r²SCAN": 68.2, "PBEsol": 66.9, "LDA": 66.7}, "steepest_slope_as_a_field_there_and_back_MV_per_cm": {"r²SCAN+rVV10": [18.3, 17.9], "r²SCAN": [19.1, 19.0], "PBEsol": [18.6, 18.4], "LDA": [18.9, 18.7]}, "reversed_state's_energy_meV_per_formula_unit": {"r²SCAN+rVV10": 3.8, "r²SCAN": 3.9, "PBEsol": 3.4, "LDA": 3.3}, "r²SCAN+rVV10": {"anions'_mean_travel_against_the_cations_A": 0.7, "effective_charge_of_an_anion_over_that_travel_e": -2.04, "images": {"charge_switched_uC_per_cm2": [0.0, 7.3, 16.7, 30.0, 47.2, 66.8, 86.0, 102.7, 116.3, 126.5, 133.9], "energy_meV_per_formula_unit": [0.0, 9.9, 44.2, 90.4, 138.6, 159.8, 140.7, 94.9, 45.0, 13.0, 3.8], "largest_force_left_eV_per_A": 0.08}}, "top": {"r²SCAN+rVV10": {"a_b_c_A": [5.28, 4.986, 4.993], "volume_per_cation_site_A3": 32.86, "by_element": {"Gd": {"coordination": 6.4, "bond_A": 2.314, "bader_charge_e": 2.19}, "Hf": {"coordination": 6.1, "bond_A": 2.113, "bader_charge_e": 2.71}, "O": {"coordination": 3.1, "bond_A": 2.108, "bader_charge_e": -1.36}}, "mean_anion_shifts_from_fluorite_A": {"tetragonal_along_a": 0.354, "polar_along_c": 0.615, "antipolar_along_c": 0.614}}, "gap_eV": {"r²SCAN+rVV10": 3.8, "HSE06": 4.84}}}}, "easiest_uniform_route": {"r²SCAN+rVV10": "with the layers changing roles", "note": "r²SCAN+rVV10 counts the second band with the layers changing roles. The other methods have only the first bands."}, "lowest_free_path_found": {"search": "PET-MAD relaxed 14 paths, towards 3 reversed states. The one that was kept, by its r²SCAN+rVV10 top, began as the route across the cation planes, taken by single rows of oxygen. It has 11 high summits in PET-MAD, of which r²SCAN+rVV10 refined 2. No path began from the second, lower band with the layers changing roles, which might have led to a lower one.", "barrier_meV_per_formula_unit": {"r²SCAN+rVV10": 49.3, "r²SCAN": 54.5, "PBEsol": 49.3, "LDA": 48.1, "HSE06": 60.3}, "PET-MAD": {"deepest_well_on_the_way_under_both_polar_states_meV_per_formula_unit": 8}, "r²SCAN+rVV10": {"barrier_eV_per_cell": 1.58, "barrier_over_the_lowest_uniform_one": 0.74, "rows_of_oxygen_at_the_top": {"under a fifth of the way": 4, "on their way": 4, "over four fifths of the way": 0}}, "top": {"r²SCAN+rVV10": {"a_b_c_A": [5.24, 5.01, 5.065], "volume_per_cation_site_A3": 33.24, "by_element": {"Gd": {"coordination": 6.2, "bond_A": 2.291, "bader_charge_e": 2.19}, "Hf": {"coordination": 6.6, "bond_A": 2.128, "bader_charge_e": 2.72}, "O": {"coordination": 3.3, "bond_A": 2.13, "bader_charge_e": -1.37}}, "mean_anion_shifts_from_fluorite_A": {"tetragonal_along_a": 0.345, "polar_along_c": 0.473, "antipolar_along_c": 0.476}}, "gap_eV": {"r²SCAN+rVV10": 3.94, "HSE06": 5.04}}}, "changes": {"from": "HfO2, stress-free", "the barrier to uniform reversal by the tetragonal structure, in meV per formula unit": {"r²SCAN+rVV10": -15.7, "r²SCAN": -15.9, "PBEsol": -15.5, "LDA": -16.7, "HSE06": -16.3, "methods_agree_on_the_sign": "yes"}, "the barrier to uniform reversal with the layers changing roles, in meV per formula unit": {"r²SCAN+rVV10": 0.7, "r²SCAN": 1.3, "PBEsol": -0.4, "HSE06": 3.1, "methods_agree_on_the_sign": "too close to tell among these, but there is no value in LDA"}, "the barrier to uniform reversal across the cation planes, in meV per formula unit": {"r²SCAN+rVV10": -7.8, "r²SCAN": -10.5, "PBEsol": -10.0, "LDA": -8.1, "HSE06": -12.3, "methods_agree_on_the_sign": "yes"}, "the barrier on the lowest free path found, in meV per formula unit": {"r²SCAN+rVV10": -11.6, "r²SCAN": -10.9, "PBEsol": -10.7, "LDA": -11.6, "methods_agree_on_the_sign": "yes"}, "the polarisation that reverses by the tetragonal structure, in μC/cm²": {"r²SCAN+rVV10": -4.8, "r²SCAN": -4.9, "PBEsol": -5.0, "LDA": -5.3, "methods_agree_on_the_sign": "yes"}, "the polarisation that reverses across the cation planes, in μC/cm²": {"r²SCAN+rVV10": -1.3, "r²SCAN": -1.1, "PBEsol": -0.8, "LDA": -0.7, "methods_agree_on_the_sign": "yes"}}, "r²SCAN+rVV10_structure_at_the_top_by_the_tetragonal_structure": {"cell_A": [[10.421, 0.0, 0.0], [0.0, 10.158, 0.0], [0.0, 0.0, 10.163]], "fractional_positions": {"Gd": "0.9909 0.0066 0.0229; 0.2519 0.5059 0.2723", "Hf": "0.9943 0.0033 0.5269; 0.0150 0.2488 0.2722; 0.0001 0.2593 0.7744; 0.9924 0.5126 0.0282; 0.9928 0.5017 0.5258; 0.0101 0.7516 0.2731; 0.0019 0.7478 0.7767; 0.2491 0.9997 0.2706; 0.2573 0.0000 0.7675; 0.2374 0.2386 0.0042; 0.2447 0.2445 0.5256; 0.2596 0.5079 0.7791; 0.2452 0.7570 0.0187; 0.2391 0.7382 0.5244; 0.4955 0.0047 0.0197; 0.4882 0.9967 0.5162; 0.5097 0.2391 0.2839; 0.4980 0.2514 0.7744; 0.5160 0.5125 0.0165; 0.4974 0.5012 0.5241; 0.5119 0.7397 0.2766; 0.5031 0.7528 0.7677; 0.7613 0.0066 0.2839; 0.7558 0.0083 0.7726; 0.7370 0.2477 0.0348; 0.7476 0.2468 0.5328; 0.7601 0.5020 0.2799; 0.7574 0.5075 0.7786; 0.7400 0.7610 0.0233; 0.7465 0.7483 0.5249", "O": "0.1460 0.1277 0.1447; 0.0995 0.1044 0.3854; 0.1507 0.1014 0.6317; 0.1117 0.1281 0.8838; 0.1079 0.3708 0.1245; 0.1593 0.3462 0.3805; 0.0843 0.3473 0.6174; 0.1576 0.3649 0.8674; 0.1415 0.6281 0.1282; 0.1018 0.6159 0.3937; 0.1487 0.5987 0.6371; 0.1051 0.6164 0.8853; 0.1028 0.8671 0.1428; 0.1679 0.8558 0.3805; 0.0834 0.8482 0.6240; 0.1527 0.8653 0.8760; 0.3916 0.1688 0.1365; 0.3536 0.1293 0.3947; 0.3994 0.1271 0.6455; 0.3538 0.1267 0.8882; 0.4127 0.3826 0.3829; 0.3432 0.3769 0.6426; 0.3982 0.3806 0.9137; 0.4020 0.6243 0.1433; 0.3668 0.6427 0.4046; 0.3976 0.6254 0.6519; 0.3587 0.6352 0.8973; 0.3354 0.9099 0.1099; 0.4158 0.8966 0.3578; 0.3394 0.8806 0.6207; 0.4047 0.8883 0.8713; 0.6382 0.1127 0.1551; 0.6097 0.1135 0.4071; 0.6449 0.1330 0.6601; 0.5962 0.1436 0.9091; 0.5790 0.3701 0.1465; 0.6621 0.3610 0.3930; 0.5930 0.3782 0.6504; 0.6557 0.3900 0.9046; 0.6538 0.6198 0.1471; 0.6098 0.6108 0.3983; 0.6480 0.6267 0.6498; 0.6081 0.6391 0.8953; 0.5787 0.8562 0.1266; 0.6598 0.8580 0.3806; 0.5908 0.8727 0.6343; 0.6471 0.8916 0.8943; 0.8813 0.1439 0.1604; 0.8559 0.1303 0.4111; 0.8994 0.1298 0.6545; 0.8441 0.1437 0.8974; 0.8412 0.3930 0.1300; 0.9118 0.3863 0.3804; 0.8429 0.3858 0.6398; 0.9105 0.3958 0.8819; 0.8982 0.6327 0.1575; 0.8549 0.6289 0.4062; 0.8963 0.6309 0.6525; 0.8537 0.6337 0.9069; 0.8341 0.8867 0.1380; 0.9125 0.8877 0.3784; 0.8348 0.8955 0.6221; 0.8915 0.8794 0.8707"}}, "notes_on_the_results": {"doubts": ["In LDA the band with the layers changing roles settled on another way than in r²SCAN+rVV10, so its top (58.8 meV per formula unit) isn't counted as this route's barrier."]}, "run_times": ["tighter r²SCAN+rVV10 relaxations of the phases in our DFT code, 15 runs (95 atoms): 71 to 733 s each on 8 vCPUs (AMD EPYC, Intel Xeon).", "one route's r²SCAN+rVV10 relaxations and elastic bands in our DFT code, with starts and steps from PET-MAD, 4 runs (95 atoms): 901 to 2,417 s each on 8 vCPUs (AMD EPYC, Intel Xeon).", "one route's r²SCAN+rVV10 relaxations and elastic bands in our DFT code, with starts and steps from PET-MAD (95 atoms): 1,607 s on 4 vCPUs (AMD EPYC).", "a search for paths with PET-MAD, and its r²SCAN+rVV10 saddles in our DFT code, 2 runs (95 atoms): 1,517 to 1,645 s each on 16 vCPUs (AMD EPYC).", "r²SCAN+rVV10 single points in our DFT code, with a search for lower electronic states and Bader charges (95 atoms): 750 s on 16 vCPUs (AMD EPYC).", "the phases, bands and saddle relaxed again in r²SCAN, in our DFT code, with steps from PET-MAD (95 atoms): 1,989 s on 8 vCPUs (AMD EPYC).", "tighter r²SCAN relaxations of the phases in our DFT code (95 atoms): 323 s on 8 vCPUs (AMD EPYC).", "r²SCAN single points in our DFT code, with a search for lower electronic states (95 atoms): 436 s on 16 vCPUs (AMD EPYC).", "the phases, bands and saddle relaxed again in PBEsol, in our DFT code, with steps from PET-MAD (95 atoms): 1,235 s on 8 vCPUs (AMD EPYC).", "tighter PBEsol relaxations of the phases in our DFT code (95 atoms): 240 s on 8 vCPUs (AMD EPYC).", "PBEsol single points in our DFT code, with a search for lower electronic states (95 atoms): 257 s on 16 vCPUs (AMD EPYC).", "the phases, bands and saddle relaxed again in LDA, in our DFT code, with steps from PET-MAD (95 atoms): 1,878 s on 8 vCPUs (AMD EPYC).", "tighter LDA relaxations of the phases in our DFT code (95 atoms): 131 s on 8 vCPUs (AMD EPYC).", "LDA single points in our DFT code, with a search for lower electronic states (95 atoms): 228 s on 16 vCPUs (AMD EPYC).", "HSE06 single points in our DFT code, with a search for lower electronic states (95 atoms): 82 s on one H200.", "r²SCAN+rVV10 single points in our DFT code, with a search for lower electronic states and Berry phases (95 atoms): 985 s on 16 vCPUs (AMD EPYC).", "r²SCAN single points in our DFT code, with a search for lower electronic states and Berry phases (95 atoms): 1,219 s on 16 vCPUs (AMD EPYC).", "PBEsol single points in our DFT code, with a search for lower electronic states and Berry phases (95 atoms): 993 s on 16 vCPUs (AMD EPYC).", "LDA single points in our DFT code, with a search for lower electronic states and Berry phases (95 atoms): 740 s on 16 vCPUs (AMD EPYC).", "r²SCAN+rVV10 single points in our DFT code, with a search for lower electronic states, 3 runs (95 atoms): 144 to 371 s each on 16 vCPUs (AMD EPYC, Intel Xeon Platinum 8488C).", "HSE06 single points in our DFT code, with a search for lower electronic states (95 atoms): 86 s on one H100."]}